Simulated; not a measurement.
{"formula": "Sb16Se21S3", "space_group": "P-1", "property": "point defect", "of": {"defect": "S vacancy", "site": ["S", "2i", 0.1203, 0.8086, 0.3025]}, "method": {"name": "r²SCAN+rVV10 supercell at one k-point, searched from several starting structures in PBEsol, corrected for its size, and set against HSE06's band edges", "program": "VASP 6.6.1, with our DFT code for the band edges and the permittivity, and pydefect 0.10.1 for the correction", "known_error": "Seven anion vacancies' levels were 0.6 eV from measured ones on average; formation energies were 0.5 eV off for Schottky and Frenkel pairs, nearly all in halides, and a like calculation of neutral oxygen vacancies was 0.8 eV off."}, "notes": ["The remaining notes are on the crystal's structure and ground state.", "Without spin–orbit coupling, a narrow gap in r²SCAN+rVV10 of a compound of Sb, Te, Hg or Tl can be too wide as well as too narrow."], "caution": "Some of these results are doubtful; see the notes after them.", "values": {"host_band_gap_eV": 1.47, "stable_charges": [2, 0], "further_charges_may_be_stable": true, "transition_levels": [{"charges": "+2/0", "above_valence_band_eV": 0.77, "below_conduction_band_eV": 0.71}], "formation_energy_with_fermi_level_at_valence_band_top_eV": {"+2": -0.53, "+1": 0.41, "0": 1.0}, "formation_energy_with_fermi_level_in_mid_gap_eV": 0.94, "growth_for_these_energies": {"favours_the_defect": "most", "chemical_potentials_from_elements_at_0_K_eV": {"S": -0.53}, "in_equilibrium_with": ["elemental Sb", "solid Sb₂Se₃ from the Materials Project"]}, "opposite_growth": {"chemical_potentials_from_elements_at_0_K_eV": {"S": -0.06}, "in_equilibrium_with": ["solid Sb₂S₃ from the Materials Project", "solid SbSe₂ (structure by analogy)"], "adds_to_formation_energy_eV": 0.47}, "capture_of_a_carrier": {"charge_before": 1, "captures": "electron", "zero_phonon_line_eV": 0.89, "relaxation_energy_eV": 0.54, "mean_phonon_energy_meV": 12, "huang_rhys_factor": 43.6, "classical_barrier_to_nonradiative_capture_eV": 0.06, "emission_peak_if_radiative_eV": null, "emission_width_at_300_K_eV": null}}, "structure": {"cell": {"a": 14.046, "b": 14.048, "c": 14.379, "alpha": 108.29, "beta": 108.12, "gamma": 111.15}, "sites": [["Sb", "2i", 0.0374, 0.3669, 0.0291], ["Sb", "2i", 0.1047, 0.6399, 0.361], ["Sb", "2i", 0.1174, 0.1548, 0.1432], ["Sb", "2i", 0.1166, 0.2883, 0.5305], ["Sb", "2i", 0.1318, 0.0984, 0.8561], ["Sb", "2i", 0.1358, 0.9582, 0.4696], ["Sb", "2i", 0.155, 0.6147, 0.6472], ["Sb", "2i", 0.2123, 0.8844, 0.9696], ["Sb", "2i", 0.2896, 0.6173, 0.032], ["Sb", "2i", 0.3429, 0.8817, 0.358], ["Sb", "2i", 0.3628, 0.3984, 0.1414], ["Sb", "2i", 0.3682, 0.5397, 0.5307], ["Sb", "2i", 0.3833, 0.2131, 0.4689], ["Sb", "2i", 0.3842, 0.3445, 0.8531], ["Sb", "2i", 0.4035, 0.8698, 0.6456], ["Sb", "2i", 0.4604, 0.133, 0.97], ["Se", "2i", 0.0305, 0.9, 0.054], ["Se", "2i", 0.053, 0.8621, 0.7908], ["Se", "2i", 0.0972, 0.1549, 0.6286], ["Se", "2i", 0.0987, 0.6536, 0.8735], ["Se", "2i", 0.1016, 0.4743, 0.447], ["Se", "2i", 0.1381, 0.4453, 0.7101], ["Se", "2i", 0.148, 0.7811, 0.5556], ["Se", "2i", 0.1538, 0.0962, 0.3726], ["Se", "2i", 0.1534, 0.6006, 0.1298], ["Se", "2i", 0.1952, 0.3899, 0.2097], ["Se", "2i", 0.2206, 0.3514, 0.9453], ["Se", "2i", 0.3025, 0.1098, 0.7896], ["Se", "2i", 0.3459, 0.8998, 0.871], ["Se", "2i", 0.3509, 0.4056, 0.6268], ["Se", "2i", 0.3623, 0.0532, 0.2909], ["Se", "2i", 0.3904, 0.6977, 0.7104], ["Se", "2i", 0.3989, 0.3458, 0.369], ["Se", "2i", 0.4028, 0.0328, 0.5559], ["Se", "2i", 0.4059, 0.8506, 0.1272], ["Se", "2i", 0.4451, 0.638, 0.2116], ["Se", "2i", 0.4721, 0.6016, 0.9486], ["S", "2i", 0.1203, 0.8086, 0.3025], ["S", "2i", 0.2683, 0.1525, 0.0448], ["S", "2i", 0.3462, 0.7323, 0.4548]], "relaxed_in": "r²SCAN+rVV10", "starting_structure": "an ordered model of a disordered alloy, made by putting other elements into a structure from the Materials Project or the Crystallography Open Database and relaxing it with the learned potential PET-OMat"}, "ground_state": {"method": "r²SCAN+rVV10", "program": "our DFT code", "energy_above_hull_meV_per_atom": 2, "magnetic_order": "none"}, "notes_on_the_results": {"notes": ["Charges from +2 to 0 were calculated, in a supercell of 80 atoms whose images lie 14.0 Å apart. There, at one mean-value k-point, away from Γ, VASP relaxed nine defect structures with PBEsol, and then, with r²SCAN+rVV10, the best at each charge that the defect held. A relaxation stops, often at its first step in the second functional, once it is predicted to gain under 4 meV more in the first or 8 meV in the second, and that gain is counted. One that runs out of steps may have up to 50 meV left. The size correction (after Kumagai and Oba) uses a static permittivity taken as 12 to 104 by axis. In our DFT code's perturbation theory with r²SCAN a polar vibration is too near zero in frequency to fix the permittivity, and that vibration is taken as real and very soft. Of three sites it is on the one that is lowest at a charge of +2, by 0.26 and 0.30 eV in PBEsol. Its other charges were started only there, and on another site its levels may differ.", "Aligned by the mean electrostatic potential, HSE06's valence-band top lies 0.18 eV below r²SCAN+rVV10's, and its conduction-band bottom 0.15 eV above r²SCAN+rVV10's, whose gap is 1.13 eV with the supercell's settings. These values leave out spin–orbit coupling, which narrows the ground state's gap by 0.08 eV. Unless it is said below, a deep level stays put while those edges move, so its depth changes by that edge's shift.", "The level (+2/0) takes more than one electron at once (negative U), and there the charge +1 lies 0.18 eV higher.", "At a charge of +2, its 3 nearest Sb (at first 2.53 to 2.71 Å away) move by 0.2 to 0.6 Å outwards. At a charge of 0, its 3 nearest Sb (at first 2.53 to 2.71 Å away) move by up to 0.2 Å outwards and 0.4 Å inwards.", "These energies put the crystal 2 meV per atom above its competing phases of other formulas, which is within the functional's error, so it is taken as level with them, which narrows the chemical potentials' range or fixes them.", "At a charge of +1 the defect can capture an electron from the conduction-band bottom, which frees 0.89 eV. The atoms then move, by 14.7 amu^½ Å in mass-weighted distance, and give 0.54 eV to phonons, so the emission peaks at 0.35 eV. Of that relaxation, 0.08 eV is the correction for the cell's size, mostly for the ions' polarisation beyond it. The motion and its forces are only those within the cell. By the forces that set off that motion, the phonons' mean energy is 12 meV, and so the Huang–Rhys factor is 44. That makes the band 0.19 eV wide at half its height in the cold, and 0.40 eV at 300 K. The two states' parabolas cross 0.06 eV up, which is the classical barrier to capture without light. Any error in HSE06's gap passes into these energies. This capture is at the level (+1/0), 0.59 eV above the valence-band top and 0.89 eV below the conduction-band bottom. That isn't among the levels above, since the state at a charge of +1 misses being stable by 0.18 eV where it comes nearest. In that state, with one unpaired electron and 37% of the atoms' spin on one Sb, its 3 nearest Sb (at first 2.53 to 2.71 Å away) move by up to 0.7 Å outwards and 0.1 Å inwards. Stiff modes rule the phonons' mean energy, so the Huang–Rhys factor is a lower bound. By these energies so much of what the capture frees goes to phonons that it would hardly give light, so its peak and width are only for information. In our tests in GaN, this method's emission peaks were 0.15 to 0.9 eV too low.", "No run was made at a negative charge, since the search stops where PBEsol shows no level of the defect's own for more electrons, so such a state isn't ruled out.", "With the Fermi level less than 0.27 eV above the valence-band top its energy is below zero, so it would form until it had pushed the Fermi level back."]}, "run_times": {"this_property": ["Our DFT code, r²SCAN single point, 2 runs (80 atoms): 41 s (8 k-points) and 96 s (3×3×3 k-mesh) on 16 vCPUs (AMD EPYC).", "Our DFT code, r²SCAN single point with band energies, 3 runs (80 atoms): from 5 s (2×2×2 k-mesh, bands at 4 k-points) to 10 s (8 k-points, bands at 72 k-points) on one H100 GPU, summing to 23 s.", "Our DFT code, r²SCAN single point with band energies (80 atoms, 8 k-points, bands at 59 k-points): 3.8 min on 16 vCPUs (AMD EPYC).", "Our DFT code, HSE06 single point with band energies (80 atoms, 4 k-points, bands at 3 k-points): 57 min on 32 vCPUs (AMD EPYC).", "Our DFT code, r²SCAN DFPT Γ-point phonons, permittivity and Born charges with their ground state (80 atoms, 18 k-points, 18-point k-mesh for the density and further k-points of its own for the field's response): 1.8 min on one H100 GPU.", "pydefect, finite-size charge corrections, 12 runs: 2 to 3 s each on 4 vCPUs (AMD EPYC), summing to 28 s.", "Its runs, timed or not, include those on the perfect crystal, and any on an element, but not those behind its hull of competing phases."]}}